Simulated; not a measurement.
{"series": "Responses to fields and strains: GaN with 4 X on cation sites and 4 Zr on cation sites, in a cell of 48 formula units, as a film at 0% strain", "what_changes": "the element X", "about": "These values are gathered from the members' own records, and the series may have further members that aren't given here. A pair of members is compared in the methods that have both. The methods disagree on it if two put it in opposite orders, each by more than any stated margin, and it's otherwise too close to tell if one is within that margin. Signs are counted likewise. A percentage is null where the mean size is within the margin. Agreement between methods doesn't show that they're right.", "quantities": [{"quantity": "the wurtzite phase's static permittivity along c", "methods_and_checks": ["DFT, for one domain at 0 K, from structures that the learned potential PET-MAD proposed. Each functional has its own relaxations. Against measurements, the static permittivity of stress-free cells in r²SCAN+rVV10 had errors of +0 to +1% (2 values) in GaN."], "members": [{"member": "Mg", "r²SCAN+rVV10": 12.31, "r²SCAN": 12.4, "PBEsol": 13.15, "LDA": 12.68}, {"member": "Ca", "r²SCAN+rVV10": 12.61, "r²SCAN": 12.73, "PBEsol": 13.45, "LDA": 12.94}, {"member": "Zn", "r²SCAN+rVV10": 12.95, "r²SCAN": 13.07, "PBEsol": 13.79, "LDA": 13.29}], "agreement": {"margin": 0.05, "all methods": {"on_each_member's_sign": {"agree": 3, "disagree": 0}, "on_each_pair's_order": {"agree": 3, "disagree": 0}}, "r²SCAN against r²SCAN+rVV10": {"on_each_member's_sign": {"agree": 3, "disagree": 0}, "on_each_pair's_order": {"agree": 3, "disagree": 0}, "mean_difference": 0.11, "mean_absolute_difference_as_percent_of_the_mean_size": 0.9, "mean_absolute_difference_in_changes_between_members_as_percent_of_their_mean_size": 4.7}, "PBEsol against r²SCAN+rVV10": {"on_each_member's_sign": {"agree": 3, "disagree": 0}, "on_each_pair's_order": {"agree": 3, "disagree": 0}, "mean_difference": 0.84, "mean_absolute_difference_as_percent_of_the_mean_size": 6.7, "mean_absolute_difference_in_changes_between_members_as_percent_of_their_mean_size": 0.0}, "LDA against r²SCAN+rVV10": {"on_each_member's_sign": {"agree": 3, "disagree": 0}, "on_each_pair's_order": {"agree": 3, "disagree": 0}, "mean_difference": 0.347, "mean_absolute_difference_as_percent_of_the_mean_size": 2.7, "mean_absolute_difference_in_changes_between_members_as_percent_of_their_mean_size": 6.2}}}, {"quantity": "the wurtzite phase's e33, in C/m²", "methods_and_checks": ["DFT, for one domain at 0 K, from structures that the learned potential PET-MAD proposed. Each functional has its own relaxations. This quantity wasn't checked against measurements in GaN."], "members": [{"member": "Mg", "r²SCAN+rVV10": 1.25, "r²SCAN": 1.18, "PBEsol": 1.24, "LDA": 1.31}, {"member": "Ca", "r²SCAN+rVV10": 1.14, "r²SCAN": 1.07, "PBEsol": 1.12, "LDA": 1.2}, {"member": "Zn", "r²SCAN+rVV10": 1.2, "r²SCAN": 1.13, "PBEsol": 1.19, "LDA": 1.27}], "agreement": {"margin": 0.015, "all methods": {"on_each_member's_sign": {"agree": 3, "disagree": 0}, "on_each_pair's_order": {"agree": 3, "disagree": 0}}, "r²SCAN against r²SCAN+rVV10": {"on_each_member's_sign": {"agree": 3, "disagree": 0}, "on_each_pair's_order": {"agree": 3, "disagree": 0}, "mean_difference": -0.07, "mean_absolute_difference_as_percent_of_the_mean_size": 5.8, "mean_absolute_difference_in_changes_between_members_as_percent_of_their_mean_size": 0.0}, "PBEsol against r²SCAN+rVV10": {"on_each_member's_sign": {"agree": 3, "disagree": 0}, "on_each_pair's_order": {"agree": 3, "disagree": 0}, "mean_difference": -0.0133, "mean_absolute_difference_as_percent_of_the_mean_size": 1.1, "mean_absolute_difference_in_changes_between_members_as_percent_of_their_mean_size": 9.1}, "LDA against r²SCAN+rVV10": {"on_each_member's_sign": {"agree": 3, "disagree": 0}, "on_each_pair's_order": {"agree": 3, "disagree": 0}, "mean_difference": 0.0633, "mean_absolute_difference_as_percent_of_the_mean_size": 5.3, "mean_absolute_difference_in_changes_between_members_as_percent_of_their_mean_size": 9.1}}}, {"quantity": "the wurtzite phase's d33 with its plane clamped, in pm/V", "methods_and_checks": ["DFT, for one domain at 0 K, from structures that the learned potential PET-MAD proposed. Each functional has its own relaxations. This quantity wasn't checked against measurements in GaN."], "members": [{"member": "Mg", "r²SCAN+rVV10": 3.89, "r²SCAN": 3.71, "PBEsol": 4.09, "LDA": 4.06}, {"member": "Ca", "r²SCAN+rVV10": 3.83, "r²SCAN": 3.65, "PBEsol": 4.01, "LDA": 4.04}, {"member": "Zn", "r²SCAN+rVV10": 3.59, "r²SCAN": 3.4, "PBEsol": 3.76, "LDA": 3.76}], "agreement": {"margin": 0.05, "all methods": {"on_each_member's_sign": {"agree": 3, "disagree": 0}, "on_each_pair's_order": {"agree": 2, "disagree": 0, "too_close_to_tell": 1}}, "r²SCAN against r²SCAN+rVV10": {"on_each_member's_sign": {"agree": 3, "disagree": 0}, "on_each_pair's_order": {"agree": 3, "disagree": 0}, "mean_difference": -0.183, "mean_absolute_difference_as_percent_of_the_mean_size": 4.9, "mean_absolute_difference_in_changes_between_members_as_percent_of_their_mean_size": 3.3}, "PBEsol against r²SCAN+rVV10": {"on_each_member's_sign": {"agree": 3, "disagree": 0}, "on_each_pair's_order": {"agree": 3, "disagree": 0}, "mean_difference": 0.183, "mean_absolute_difference_as_percent_of_the_mean_size": 4.9, "mean_absolute_difference_in_changes_between_members_as_percent_of_their_mean_size": 10.0}, "LDA against r²SCAN+rVV10": {"on_each_member's_sign": {"agree": 3, "disagree": 0}, "on_each_pair's_order": {"agree": 2, "disagree": 0, "too_close_to_tell": 1}, "mean_difference": 0.183, "mean_absolute_difference_as_percent_of_the_mean_size": 4.9, "mean_absolute_difference_in_changes_between_members_as_percent_of_their_mean_size": 13.3}}}, {"quantity": "the wurtzite phase's thickness coupling kt², in %", "methods_and_checks": ["DFT, for one domain at 0 K, from structures that the learned potential PET-MAD proposed. Each functional has its own relaxations. This quantity wasn't checked against measurements in GaN."], "members": [{"member": "Mg", "r²SCAN+rVV10": 4.3, "r²SCAN": 3.8, "PBEsol": 4.2, "LDA": 4.5}, {"member": "Ca", "r²SCAN+rVV10": 3.8, "r²SCAN": 3.3, "PBEsol": 3.6, "LDA": 4.1}, {"member": "Zn", "r²SCAN+rVV10": 3.6, "r²SCAN": 3.2, "PBEsol": 3.5, "LDA": 3.9}], "agreement": {"margin": 0.15, "all methods": {"on_each_member's_sign": {"agree": 3, "disagree": 0}, "on_each_pair's_order": {"agree": 2, "disagree": 0, "too_close_to_tell": 1}}, "r²SCAN against r²SCAN+rVV10": {"on_each_member's_sign": {"agree": 3, "disagree": 0}, "on_each_pair's_order": {"agree": 2, "disagree": 0, "too_close_to_tell": 1}, "mean_difference": -0.467, "mean_absolute_difference_as_percent_of_the_mean_size": 12.0, "mean_absolute_difference_in_changes_between_members_as_percent_of_their_mean_size": 14.3}, "PBEsol against r²SCAN+rVV10": {"on_each_member's_sign": {"agree": 3, "disagree": 0}, "on_each_pair's_order": {"agree": 2, "disagree": 0, "too_close_to_tell": 1}, "mean_difference": -0.133, "mean_absolute_difference_as_percent_of_the_mean_size": 3.4, "mean_absolute_difference_in_changes_between_members_as_percent_of_their_mean_size": 14.3}, "LDA against r²SCAN+rVV10": {"on_each_member's_sign": {"agree": 3, "disagree": 0}, "on_each_pair's_order": {"agree": 3, "disagree": 0}, "mean_difference": 0.267, "mean_absolute_difference_as_percent_of_the_mean_size": 6.8, "mean_absolute_difference_in_changes_between_members_as_percent_of_their_mean_size": 14.3}}}, {"quantity": "the wurtzite phase's C33, in GPa", "methods_and_checks": ["DFT, for one domain at 0 K, from structures that the learned potential PET-MAD proposed. Each functional has its own relaxations. Against measurements, the stiffness of stress-free cells in r²SCAN+rVV10 had errors of −2 to +5% (5 values) in GaN."], "members": [{"member": "Mg", "r²SCAN+rVV10": 322.0, "r²SCAN": 319.0, "PBEsol": 303.0, "LDA": 324.0}, {"member": "Ca", "r²SCAN+rVV10": 296.0, "r²SCAN": 294.0, "PBEsol": 280.0, "LDA": 297.0}, {"member": "Zn", "r²SCAN+rVV10": 335.0, "r²SCAN": 331.0, "PBEsol": 316.0, "LDA": 338.0}], "agreement": {"margin": 1.5, "all methods": {"on_each_member's_sign": {"agree": 3, "disagree": 0}, "on_each_pair's_order": {"agree": 3, "disagree": 0}}, "r²SCAN against r²SCAN+rVV10": {"on_each_member's_sign": {"agree": 3, "disagree": 0}, "on_each_pair's_order": {"agree": 3, "disagree": 0}, "mean_difference": -3.0, "mean_absolute_difference_as_percent_of_the_mean_size": 0.9, "mean_absolute_difference_in_changes_between_members_as_percent_of_their_mean_size": 5.1}, "PBEsol against r²SCAN+rVV10": {"on_each_member's_sign": {"agree": 3, "disagree": 0}, "on_each_pair's_order": {"agree": 3, "disagree": 0}, "mean_difference": -18.0, "mean_absolute_difference_as_percent_of_the_mean_size": 5.7, "mean_absolute_difference_in_changes_between_members_as_percent_of_their_mean_size": 7.7}, "LDA against r²SCAN+rVV10": {"on_each_member's_sign": {"agree": 3, "disagree": 0}, "on_each_pair's_order": {"agree": 3, "disagree": 0}, "mean_difference": 2.0, "mean_absolute_difference_as_percent_of_the_mean_size": 0.6, "mean_absolute_difference_in_changes_between_members_as_percent_of_their_mean_size": 5.1}}}]}